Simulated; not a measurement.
{"formula": "Ti2Ir2BiAs", "space_group": "Pm", "property": "point defect", "of": {"defect": "C on As's site", "site": ["As", "1a", 0.9938, 0, 0.5134]}, "method": {"name": "DD-RSH-CAM supercell at one k-point, with the atoms held where r²SCAN left them after a search in PBEsol, and corrected for its size", "program": "Our DFT code for the hybrid's energies, with VASP 6.6.1 for the search and the defect's orbitals, our DFT code for the band gap and the permittivities, and pydefect 0.10.1 for the correction", "known_error": "Four deep acceptors' levels were 0.4 to 1.2 eV deeper than measured. Those checks against measurement, and any on this hybrid's levels in the notes, took its energies from VASP, and weren't repeated with our DFT code's, which are used here."}, "notes": ["This method has missed carriers that trap themselves on low-spin Co in its oxides, so it may miss one on Ir here, and a level near a band edge may in truth be deeper.", "Only the nearest neighbours are listed, so longer bonds may be left out.", "The remaining notes are on the crystal's structure and ground state.", "With spin–orbit coupling a gap in r²SCAN is usually too narrow, so it needn't be nearer the real one than the gap without."], "caution": "Some of these results are doubtful; see the notes after them.", "values": {"host_band_gap_eV": 1.02, "stable_charges": [1, 0, -1], "transition_levels": [{"charges": "+1/0", "above_valence_band_eV": 0.12, "below_conduction_band_eV": 0.9}, {"charges": "0/-1", "above_valence_band_eV": 0.22, "below_conduction_band_eV": 0.79}]}, "structure": {"cell": {"a": 10.539, "b": 4.289, "c": 10.606, "beta": 109.55}, "sites": [["Ti", "1a", 0, 0, 0], ["Ti", "1a", 0.2403, 0, 0.7553], ["Ti", "1a", 0.489, 0, 0.5099], ["Ti", "1a", 0.748, 0, 0.2739], ["Ti", "1b", 0.1194, 0.5, 0.3985], ["Ti", "1b", 0.3729, 0.5, 0.1353], ["Ti", "1b", 0.6128, 0.5, 0.8787], ["Ti", "1b", 0.8736, 0.5, 0.635], ["Ir", "1a", 0.0018, 0, 0.7563], ["Ir", "1a", 0.238, 0, 0.5174], ["Ir", "1a", 0.5071, 0, 0.2729], ["Ir", "1a", 0.7437, 0, 0.0078], ["Ir", "1b", 0.1239, 0.5, 0.1172], ["Ir", "1b", 0.3595, 0.5, 0.8732], ["Ir", "1b", 0.604, 0.5, 0.6242], ["Ir", "1b", 0.8728, 0.5, 0.4009], ["Bi", "1a", 0.2441, 0, 0.2622], ["Bi", "1a", 0.4926, 0, 0.0118], ["Bi", "1a", 0.7433, 0, 0.7555], ["Bi", "1b", 0.8746, 0.5, 0.1407], ["As", "1a", 0.9938, 0, 0.5134], ["As", "1b", 0.1202, 0.5, 0.8783], ["As", "1b", 0.3651, 0.5, 0.6342], ["As", "1b", 0.6203, 0.5, 0.39]], "relaxed_in": "r²SCAN", "starting_structure": "a calculated one from the Open Quantum Materials Database"}, "ground_state": {"method": "r²SCAN", "program": "our DFT code", "energy_above_hull_meV_per_atom": 69, "magnetic_order": "none"}, "notes_on_the_results": {"notes": ["Charges from +1 to −1 were calculated, in a supercell of 72 atoms whose images lie 10.5 Å apart. There, at one mean-value k-point, away from Γ, VASP relaxed twelve defect structures with PBEsol, and then, with r²SCAN, the best at each charge that the defect held. A relaxation stops, often at its first step in the second functional, once it is predicted to gain under 4 meV more in the first or 8 meV in the second, and that gain is counted. One that runs out of steps may have up to 50 meV left. The size correction (after Kumagai and Oba) uses a static permittivity of 27. Of three sites it is on the one that is lowest at a charge of −1, by 0.05 and 0.09 eV in PBEsol. Its other charges were started only there, and on another site its levels may differ. Of the four sites that As has, only three were calculated.", "VASP then ran DD-RSH-CAM on three of the defect's structures and on the perfect cell, with the atoms held. Those are the states that were stable in r²SCAN or might become so, and the hybrid hasn't tested any other charge. The valence-band top is the perfect cell's highest level, moved by r²SCAN's step from its k-point to the true top, and the gap of 1.0 eV is DD-RSH-CAM's by our DFT code. These values leave out spin–orbit coupling, which narrows the ground state's gap by 0.12 eV. DD-RSH-CAM's share of exact exchange falls from 100% at short range to 5% at long range, which is the inverse of the crystal's electronic permittivity, and is half way between at 0.3 Å. Where a band edge is made of d levels whose shell isn't full, DD-RSH-CAM's gap can be far too wide: by 1 to 3 eV in the monoxides from MnO to NiO (Liu et al., 2020, J. Phys.: Condens. Matter 32, 015502). In our tests it is 0.7 eV too wide in TiO₂, whose shell is empty, and in LiCoO₂, whose cobalt has no moment, it is 6.5 eV where HSE06 gives 4.2. Our DFT code then ran each of VASP's DD-RSH-CAM supercells again, with its own PAW files, starting from VASP's spins, and sought no other spin. The hybrid's energies and forces, the potentials for its size corrections and the perfect cell's levels are all our DFT code's. VASP's runs give only the shapes and heights of the defect's orbitals, which decide whether a state counts, and the atoms' shares of the spin.", "As the Fermi level rises through the gap, the defect's charge goes from +1 to 0, then −1. (+1/0) lies 0.12 eV above the valence-band top and 0.90 eV below the conduction-band bottom. (0/−1) lies 0.22 eV above the valence-band top and 0.79 eV below the conduction-band bottom.", "Counting from the valence-band top, the study from r²SCAN's energies, in HSE06's gap of 1.2 eV, has (+1/0) at 0.25 eV; (0/−1) at 0.31 eV. That puts (+1/0) 0.99 eV and (0/−1) 0.93 eV below HSE06's conduction-band bottom. Not all of that study's levels are settled.", "At a charge of −1, it has 3 Ir at 2.27 to 2.30 Å and 3 Ti at 2.64 to 2.71 Å, where As had 4 Ir at 2.55 to 2.58 Å and 6 Ti at 2.96 to 2.99 Å (of which 3 Ti are now 3.18 to 3.25 Å away and 1 Ir is now 3.20 Å away), and lies 0.5 Å off the site. At a charge of 0, with one unpaired electron and 72% of the atoms' spin on four Ti, it has 3 Ir at 2.19 to 2.24 Å and 3 Ti at 2.54 to 2.66 Å, where As had 4 Ir at 2.55 to 2.58 Å and 6 Ti at 2.96 to 2.99 Å (of which 3 Ti are now 3.37 to 3.42 Å away and 1 Ir is now 3.38 Å away), and lies 0.7 Å off the site. At a charge of +1, it has 3 Ir at 2.17 to 2.22 Å and 3 Ti at 2.50 to 2.67 Å, where As had 4 Ir at 2.55 to 2.58 Å and 6 Ti at 2.96 to 2.99 Å (of which 3 Ti are now 3.41 to 3.53 Å away and 1 Ir is now 3.40 Å away), and lies 0.7 Å off the site.", "The charge 0 is stable by only 0.05 eV, which is within this method's error, so it may not be stable at all.", "The remaining notes are on the crystal's structure and ground state.", "The ground state's band edges weren't searched for again with spin–orbit coupling, so its gap with that may be too wide.", "Spin–orbit coupling narrows the gap in r²SCAN little, if at all. In our tests on such compounds of Pb, Bi or Po, that gap was typically 20 to 30% narrower than HSE06's, which may itself be too wide."]}, "run_times": {"this_property": ["Our DFT code, r²SCAN DFPT permittivity and Born charges with their ground state (24 atoms, 63 k-points, 250-point k-mesh for the density and further k-points of its own for the field's response): 6.8 min on 16 vCPUs (AMD EPYC).", "Our DFT code, RPA@r²SCAN dielectric matrix at one q-point with its ground state (24 atoms, 2 k-points, 1,885 empty bands, 150 eV screening cutoff): 2.1 min on 16 vCPUs (Intel Xeon).", "Our DFT code, DD-RSH-CAM single point (24 atoms, 48 k-points): 16 min on 32 vCPUs (AMD EPYC).", "Our DFT code, DD-RSH-CAM's screened stand-in single point with band energies (24 atoms, 48 k-points, bands at 1 k-point): 12 min on 32 vCPUs (AMD EPYC).", "Our DFT code, r²SCAN single point (24 atoms, 24 k-points): 58 s on 4 vCPUs (Intel Xeon).", "Our DFT code, HSE06 single point with band energies (24 atoms, 48 k-points, bands at 1 k-point): 7.2 min on 32 vCPUs (Intel Xeon).", "Our DFT code, r²SCAN single point with band energies (24 atoms, 48 k-points, bands at 4 k-points): 12 s on 16 vCPUs (AMD EPYC).", "Our DFT code, r²SCAN DFPT Γ-point phonons, permittivity and Born charges with their ground state (24 atoms, 63 k-points, 250-point k-mesh for the density and further k-points of its own for the field's response): 12 min on 16 vCPUs (AMD EPYC).", "pydefect, finite-size charge corrections, 14 runs: 2 to 4 s each on 4 vCPUs (AMD EPYC), summing to 40 s.", "Our DFT code, DD-RSH-CAM single point of a supercell, 4 runs (72 atoms, 1 k-point): from 13 min to 41 min (spin-polarised) on 4 vCPUs (Intel Xeon), summing to 83 min.", "Its runs, timed or not, include those on the perfect crystal, and the semilocal search for the defect's structures."]}}